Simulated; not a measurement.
{"material": "amorphous La₅₃Zr₄₀Ge₇ oxide", "nominal_atomic_percent": {"Ge": 2.56, "La": 19.38, "O": 63.44, "Zr": 14.63}, "how_its_cells_were_made": "The learned potential PET-MAD-S 1.6 cooled 6 melts of about 101 atoms (starting temperature 3900 to 4500 K) at 86 to 98 K/ps, with its pressure corrected to DFT's, to 45% of their starting temperature, and then to 300 K in a few ps. VASP, in r²SCAN+rVV10 without spin, then relaxed each glass's atoms and volume at 0 K. Springs kept the hot anions from pairing. So fast a quench leaves more disorder than a real glass has, and the composition may really crystallise or unmix.", "cell": "Number 1 of 6. One cell's values scatter about the glass's.", "atoms_in_the_cell": {"Ge": 2, "La": 20, "O": 64, "Zr": 15}, "structure": {"method": "A learned potential's quench, last relaxed in r²SCAN+rVV10 by our DFT code.", "cubic_cell_side_angstrom": 11.498, "positions_angstrom": {"Ge": [[1.28, 9.83, 3.11], [5.76, 9.42, 0.94]], "La": [[0.65, 7.04, 5.71], [1.05, 6.88, 0.4], [4.74, 5.6, 0.21], [0.44, 11.38, 5.78], [8.63, 8.61, 10.31], [9.56, 9.51, 2.45], [1.69, 11.19, 0.02], [2.76, 5.2, 8.41], [6.63, 5.55, 8.47], [9.27, 4.16, 5.86], [5.06, 6.88, 5.6], [8.98, 4.54, 11.33], [10.66, 1.73, 2.47], [4.22, 0.95, 2.66], [7.0, 3.24, 2.72], [5.06, 2.68, 6.26], [8.29, 0.68, 5.54], [7.96, 0.78, 0.08], [8.72, 8.37, 6.12], [1.78, 3.46, 0.18]], "O": [[10.97, 7.51, 10.41], [6.38, 8.88, 9.33], [0.38, 1.1, 8.06], [4.72, 5.02, 7.03], [11.37, 2.01, 4.9], [3.51, 7.83, 7.48], [11.25, 10.42, 9.85], [0.47, 1.63, 0.58], [4.73, 3.07, 3.76], [2.39, 5.69, 10.59], [11.01, 5.28, 1.43], [5.9, 1.64, 1.02], [2.2, 8.74, 10.11], [0.11, 4.1, 6.99], [5.95, 0.56, 4.51], [11.07, 4.63, 10.03], [8.34, 5.33, 3.67], [0.64, 8.82, 1.82], [7.11, 3.63, 9.98], [8.36, 10.77, 9.24], [11.37, 10.88, 3.52], [6.31, 0.81, 9.8], [1.73, 9.19, 4.68], [1.99, 3.17, 3.34], [5.82, 7.67, 1.2], [6.92, 5.07, 1.2], [8.5, 6.39, 9.81], [9.92, 8.32, 8.27], [4.76, 6.62, 9.64], [8.84, 7.25, 1.78], [2.69, 0.15, 6.54], [9.66, 11.47, 1.39], [4.1, 3.63, 10.83], [5.41, 10.24, 2.45], [4.35, 2.31, 8.48], [4.42, 10.22, 8.14], [7.43, 9.88, 0.6], [1.6, 3.11, 9.21], [0.77, 6.74, 8.09], [6.94, 10.03, 6.47], [2.59, 2.9, 6.44], [9.94, 10.75, 6.77], [9.97, 6.34, 6.6], [2.88, 5.32, 1.67], [9.51, 1.81, 9.77], [6.75, 1.07, 7.3], [9.45, 1.93, 7.28], [8.6, 2.48, 4.16], [8.8, 2.72, 1.28], [8.27, 10.26, 4.16], [9.24, 4.29, 8.34], [11.22, 5.01, 4.42], [7.12, 3.63, 6.96], [5.27, 5.72, 3.43], [10.44, 7.76, 4.13], [7.05, 6.89, 6.71], [2.47, 5.5, 5.0], [2.42, 10.9, 2.37], [3.23, 1.47, 0.65], [3.01, 0.54, 9.81], [4.49, 9.22, 5.17], [6.83, 8.01, 4.09], [4.49, 9.68, 11.27], [1.15, 9.38, 7.16]], "Zr": [[10.12, 0.07, 8.62], [1.11, 3.52, 5.19], [6.19, 10.04, 4.38], [7.0, 6.66, 2.59], [4.28, 8.58, 9.44], [10.29, 6.17, 8.64], [3.43, 4.64, 3.44], [6.43, 10.73, 8.33], [11.04, 3.08, 8.64], [0.52, 8.7, 8.97], [7.77, 2.43, 8.51], [10.12, 6.06, 3.05], [4.63, 1.74, 10.61], [2.5, 1.54, 8.14], [3.16, 9.65, 6.58]]}}, "density": {"method": "The volume that VASP's r²SCAN+rVV10 gave after the learned potential's quench.", "known_error": "It was 4% from the measured density (root mean square) in 45 oxide glasses and dense films.", "g_per_cm3": 5.81}, "thermal_conductivity": {"method": "Calculated by the harmonic theory of Allen and Feldman, in r²SCAN+rVV10 without spin, by our plane-wave PAW DFT code. That relaxed the cell's atoms again at its volume, to 0.003 eV/Å, and found its force constants by perturbation theory, at 500 eV and Γ. They were interpolated to 4×4×4 wavevectors, with the long-ranged forces of the Born charges. A mode's diffusivity sums its couplings to the others by the heat flux, and we gave that sum's delta function a Gaussian's standard deviation of 0.94 meV, which is four spacings of the lower half of the modes. The modes have Bose–Einstein statistics, and the structure is frozen at every temperature. Anharmonicity, the long free paths of sound waves, any electrons' heat and a film's interfaces are left out.", "known_error": "It usually reads low, and it failed its check on films. For about 55 bulk oxide glasses at room temperature, it gave a median 0.8 of the measured value, and 0.65 to 1.1 for eight in ten. About a quarter of those were measured as diffusivities, which we multiplied by our own heat capacities. For 19 oxide and nitride films the median was 0.8 too, but that range was 0.5 to 1.6, and it predicted the changes between one laboratory's films no better than assuming none. In–Zn and In–Ga–Zn oxides read 0.45 to 0.75, and no oxide of Hf or Zr could be checked. Other temperatures are nearly unchecked, and the cold values can be much lower still, as Si₃N₄'s was at 100 K.", "at_300_k_w_per_m_k": 0.743, "along_x_y_and_z_at_300_k_w_per_m_k": [0.755, 0.77, 0.705], "by_temperature_w_per_m_k": {"100 K": 0.392, "150 K": 0.534, "200 K": 0.632, "250 K": 0.698, "300 K": 0.743, "400 K": 0.797, "500 K": 0.826, "600 K": 0.843}}, "dielectric_response": {"method": "Perturbation theory in r²SCAN+rVV10 by our DFT code, on a shifted 2×2×2 mesh, with the ions' part from the harmonic modes at Γ. One soft mode can dominate that part in a cell.", "known_error": "These weren't themselves checked against measurements. In 356 oxide cells both constants were a median 2% above those of a method in VASP, whose static constant erred by about 25% against measured oxides. That one was 1.6 to 1.8 times too high for five of nine films with much La or Zr, and only 0.4 to 0.6 of the four highest measured constants, those of Nb₂O₅, SrTa₂O₆, LaLuO₃ and a bismuth borate.", "electronic_dielectric_constant": 4.25, "static_dielectric_constant": 21.9, "mean_born_charges_e": {"Ge": 3.48, "La": 4.16, "O": -2.55, "Zr": 4.89}}, "run_times": ["r²SCAN+rVV10 relaxation, perturbation theory with a field and Allen–Feldman sums in our DFT code (101 atoms): 822 s on 16 vCPUs (AMD EPYC)."]}